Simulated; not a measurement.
{"formula": "ScOCl", "space_group": "Pmmn", "property": "point defect", "of": {"defect": "O vacancy"}, "method": {"name": "HSE06 supercell at one k-point, with the atoms held where r²SCAN+rVV10 left them after a search in PBEsol, and corrected for its size", "program": "VASP 6.6.1, with our DFT code for the band gap and the permittivities, and pydefect 0.10.1 for the correction", "known_error": "Seven anion vacancies' levels were 0.5 eV from measured ones on average."}, "notes": ["Charges from +2 to −2 were calculated, in a supercell of 48 atoms whose images lie 10.5 Å apart. There, at one mean-value k-point, away from Γ, VASP relaxed eleven defect structures with PBEsol, and then, with r²SCAN+rVV10, the best at each charge that the defect held. A relaxation stops, often at its first step in the second functional, once it is predicted to gain under 4 meV more in the first or 8 meV in the second, and that gain is counted. One that runs out of steps may have up to 50 meV left. The size correction (after Kumagai and Oba) uses a static permittivity of 4.5 to 12.5 by axis.", "The remaining notes are on the crystal's structure and ground state.", "The gap in r²SCAN+rVV10 is typically 20 to 30% too narrow, by our tests."], "caution": "Some of these results are doubtful; see the notes after them.", "structure": {"origin_choice": 2, "cell": {"a": 3.46, "b": 3.941, "c": 8.097}, "sites": [["Sc", "2a", 0.25, 0.25, 0.1162], ["O", "2b", 0.25, 0.75, 0.0384], ["Cl", "2b", 0.25, 0.75, 0.6606]], "relaxed_in": "r²SCAN+rVV10", "starting_structure": "a calculated one from the Materials Cloud three-dimensional crystals database, as copied in the data set Massive Atomic Diversity"}, "values": {"host_band_gap_eV": 6.0, "stable_charges": [2, 1, 0, -1], "transition_levels": [{"charges": "+2/+1", "above_valence_band_eV": 2.86, "below_conduction_band_eV": 3.14}, {"charges": "+1/0", "above_valence_band_eV": 3.82, "below_conduction_band_eV": 2.18}, {"charges": "0/-1", "above_valence_band_eV": 5.64, "below_conduction_band_eV": 0.36}]}, "ground_state": {"method": "r²SCAN+rVV10", "program": "our DFT code", "energy_above_hull_meV_per_atom": 18, "magnetic_order": "none"}, "notes_on_the_results": {"notes": ["VASP then ran HSE06 on five of the defect's structures and on the perfect cell, with the atoms held. Those are the states that were stable in r²SCAN or might become so, and the hybrid hasn't tested any other charge. The valence-band top is the perfect cell's highest level, moved by r²SCAN's step from its k-point to the true top, and the gap of 6.0 eV is HSE06's by our DFT code.", "As the Fermi level rises through the gap, the defect's charge goes from +2 to +1, then 0, then −1. (+2/+1) lies 2.86 eV above the valence-band top and 3.14 eV below the conduction-band bottom. (+1/0) lies 3.82 eV above the valence-band top and 2.18 eV below the conduction-band bottom. (0/−1) lies 5.64 eV above the valence-band top and 0.36 eV below the conduction-band bottom.", "Counting from the valence-band top, the study from r²SCAN+rVV10's energies, in the same gap, has (+2/+1) at 2.75 eV; (+1/0) at 3.73 eV; (0/−1) at 5.36 eV; (−1/−2) at 5.80 eV.", "At a charge of +2, its 4 nearest Sc (at first 2.07 to 2.14 Å away) move about 0.25 Å outwards. At a charge of +1, with one unpaired electron and 83% of the atoms' spin on four Sc, its 4 nearest Sc (at first 2.07 to 2.14 Å away) move about 0.15 Å outwards. At a charge of 0, its 4 nearest Sc (at first 2.07 to 2.14 Å away) move by under 0.05 Å on average. At a charge of −1, with one unpaired electron and 61% of the atoms' spin on two Sc, its 4 nearest Sc (at first 2.07 to 2.14 Å away) move about 0.05 Å inwards.", "HSE06 often makes so wide a gap too narrow, by a few tenths of an eV or, in the widest, by over 2 eV, so levels may lie further from one edge or both than is given, and one just inside the true gap may be missed.", "The remaining notes are on the crystal's structure and ground state.", "The crystal lies 18 meV per atom above another structure of this formula, one built by analogy with a form of YOCl, in space group R-3m."]}, "run_times": {"this_property": ["Our DFT code, r²SCAN single point, 2 runs (6 atoms): 5 s (80 k-points) and 8 s (336 k-points) on 4 vCPUs (AMD EPYC).", "Our DFT code, r²SCAN single point with band energies, 2 runs (6 atoms, 80 k-points): 5 s (bands at 4 k-points) and 9 s (bands at 127 k-points) on 4 vCPUs (AMD EPYC).", "Our DFT code, HSE06 single point with band energies (6 atoms, 64 k-points, bands at 3 k-points): 24 s on 16 vCPUs (Intel Xeon).", "Our DFT code, r²SCAN single point with band energies (6 atoms, 216 k-points, bands at 4 k-points): 6 s on 4 vCPUs (Intel Xeon).", "Our DFT code, r²SCAN DFPT Γ-point phonons, permittivity and Born charges with their ground state (6 atoms, 80 k-points, further k-points of its own for the field's response): 29 s on 4 vCPUs (Intel Xeon).", "pydefect, finite-size charge corrections, 17 runs: 1 to 3 s each on 4 vCPUs, summing to 35 s.", "Its runs, timed or not, include those on the perfect crystal, and the semilocal search for the defect's structures."]}}